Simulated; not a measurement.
{"formula": "RbTh2(PO4)3", "space_group": "C2/c", "property": "band gap", "method": {"name": "HSE06, without phonons or spin–orbit coupling, but for the values that name the coupling", "program": "dft"}, "notes": ["HSE06's band edges were sought on its k-mesh, at points where the ground state's bands lie at or near their edges, and where its own levels pointed to a narrower gap. So a place that symmetry doesn't fix is usually taken from those bands, and is only rough.", "The change that spin–orbit coupling makes to the gap is from HSE06 made self-consistent with it.", "Coordinates of k are in the reciprocal axes of the conventional cell."], "values": {"band_gap_eV": 6.97, "gap_type": "indirect, but nearly direct", "valence_top_at": "Γ", "conduction_bottom_at": "near k = (1, 0.2, 0)", "least_direct_gap_eV": 7.0, "least_direct_gap_at": "zone-boundary point k = (1, 0, 0)", "band_gap_with_spin_orbit_eV": 7.01, "gap_type_with_spin_orbit": "direct, or nearly so", "least_direct_gap_with_spin_orbit_eV": 7.01}, "structure": {"cell": {"a": 17.826, "b": 6.913, "c": 8.164, "beta": 102.45}, "sites": [["Rb", "4e", 0, 0.0947, 0.25], ["Th", "8f", 0.1542, 0.4067, 0.0331], ["P", "4e", 0, 0.5957, 0.25], ["P", "8f", 0.1915, 0.0899, 0.6822], ["O", "8f", 0.0264, 0.2841, 0.9099], ["O", "8f", 0.0715, 0.47, 0.2443], ["O", "8f", 0.1444, 0.0953, 0.1517], ["O", "8f", 0.1547, 0.2546, 0.5697], ["O", "8f", 0.2035, 0.1518, 0.8701], ["O", "8f", 0.224, 0.4496, 0.3302]], "relaxed_in": "r²SCAN", "starting_structure": "a calculated one from the Materials Project"}, "ground_state": {"method": "r²SCAN", "program": "dft", "energy_above_hull_meV_per_atom": 0, "band_gap_eV": 5.31, "band_gap_with_spin_orbit_eV": 5.3, "magnetic_order": "none"}, "notes_on_the_results": {"on_the_method": {"known_error": "In our tests on 19 crystals other than halides to which it gave over 6 eV, HSE06 missed the measured gap, mostly an edge of absorption, by 0.65 eV on average, and was usually too narrow."}}, "run_times": {"this_property": ["HSE06 single point with band energies, 2 runs (36 atoms): 36 s (9 k-points, bands at 3 k-points) and 58 s (15 k-points, bands at 8 k-points) on 16 vCPUs (AMD EPYC).", "HSE06+SOC single point with band energies (36 atoms, 9 k-points, bands at 3 k-points): 2.8 min on 32 vCPUs (AMD EPYC).", "Together these used 1.9 vCPU-hours."]}}